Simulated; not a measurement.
{"formula": "NiPt3Cu4", "space_group": "Immm", "property": "plasma frequency and Fermi velocity", "method": {"name": "r²SCAN", "program": "The DFT code and BoltzTraP2 26.3.1", "known_error": "In our tests on 28 metals, its plasma frequencies missed the measured ones by 13% in the median and were mostly too high, most of all in the magnets Fe and FeSn, at 1.7 and 2.6 times the measured."}, "notes": ["BoltzTraP2 interpolated the bands from 5772 irreducible k-points. The sums over the Fermi surface are at 300 K, without spin–orbit coupling, averaged over magnetic domains. The plasma frequency is Drude's, unscreened. All electrons are taken to have one mean free path λ, which isn't calculated. Correlations that make electrons heavier are left out.", "These are the figures of the magnetic order that is given, and can change much with that order.", "The remaining notes are on the crystal's structure and ground state.", "r²SCAN can give a metal moments that are too large, or that the real one lacks, and can choose the wrong order."], "caution": "The crystal's structure or ground state is in some doubt; see the notes after the results.", "structure": {"cell": {"a": 3.638, "b": 3.802, "c": 14.971}, "sites": [["Ni", "2a", 0, 0, 0], ["Pt", "2c", 0.5, 0.5, 0], ["Pt", "4j", 0.5, 0, 0.1291], ["Cu", "4i", 0, 0, 0.2508], ["Cu", "4j", 0.5, 0, 0.37]], "relaxed_in": "r²SCAN", "starting_structure": "a calculated one from the Alexandria database"}, "values": {"plasma_frequency_eV": 2.83, "rms_fermi_velocity_1e5_m_per_s": 2.59, "resistivity_times_mean_free_path_1e-16_ohm_m2": 18.7, "lowest_plasma_frequency_eV": 2.42, "highest_plasma_frequency_eV": 3.25, "resistivity_times_mean_free_path_along_best_axis_1e-16_ohm_m2": 15.4, "resistivity_times_mean_free_path_along_worst_axis_1e-16_ohm_m2": 21.9}, "ground_state": {"method": "r²SCAN", "program": "dft", "energy_above_hull_meV_per_atom": 31, "magnetic_order": "antiferromagnetic", "kind_of_order_is_decided_in_this_method": false}, "notes_on_the_results": {"notes": ["The plasma frequency is 3.25 eV along c, 2.78 along a and 2.42 along b, with a root mean square of 2.83. On their own k-mesh, these sums have 0.59 states per eV and atom at the Fermi level.", "The resistivity times λ is 15.4 × 10⁻¹⁶ Ω m² along c, 20.3 along a and 21.9 along b, with a harmonic mean of 18.7.", "The remaining notes are on the crystal's structure and ground state.", "The magnetic order is undecided, since the lowest states are too close to rank with confidence.", "In its magnetic order, a distortion shifts atoms by up to 0.01 Å, which is averaged out in the structure that is given."]}, "run_times": {"this_property": ["r²SCAN single point with band energies, 40 runs (16 atoms, 588 k-points, spin-polarised): from 75 s (bands at 112 k-points) to 3.2 min (bands at 288 k-points) on 16 vCPUs (AMD EPYC), summing to 73 min.", "BoltzTraP2, band interpolation and Boltzmann transport, 4 runs (16 atoms, 20 bands): from 7 s (112 irreducible k-points) to 28 s (2,018 irreducible k-points) on 4 vCPUs (AMD EPYC), summing to 53 s.", "BoltzTraP2, band interpolation and Boltzmann transport (16 atoms, 20 bands, 5,772 irreducible k-points): 1.7 min on 32 vCPUs (AMD EPYC).", "Together these used 20 vCPU-hours."]}}